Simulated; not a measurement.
{"formula": "LiBaLaTe3", "space_group": "Cmcm", "property": "effective masses", "method": {"name": "r²SCAN+rVV10 without spin–orbit coupling or phonons, as the bare bands' conductivity masses, averaged over each edge's carriers at 300 K", "program": "The DFT code and BoltzTraP2 26.3.1", "known_error": "In our tests against HSE06 with spin–orbit coupling, r²SCAN's mean masses were 8% off for the electrons of 12 semiconductors and 13% off for the holes of nine, which were mostly too light."}, "notes": ["A carrier's mass is the harmonic mean over directions.", "The distance to the next band is the least at one k-point, among the states within 0.1 eV of the edge.", "Spin–orbit coupling on its heavy atoms can change the masses markedly.", "Coordinates of k are in the reciprocal axes of the conventional cell.", "The remaining notes are on the crystal's structure and ground state.", "The gap in r²SCAN+rVV10 is typically 20 to 30% too narrow, by our tests.", "With spin–orbit coupling a gap in r²SCAN+rVV10 is usually too narrow, so it needn't be nearer the real one than the gap without."], "structure": {"cell": {"a": 4.649, "b": 14.921, "c": 11.92}, "sites": [["Li", "4c", 0, 0.4727, 0.25], ["Ba", "4c", 0, 0.7502, 0.25], ["La", "4a", 0, 0, 0], ["Te", "4c", 0, 0.0765, 0.25], ["Te", "8f", 0, 0.3597, 0.0663]], "relaxed_in": "r²SCAN+rVV10", "starting_structure": "a calculated one from the Alexandria database"}, "values": {"electron_mass_mₑ": 0.51, "electron_masses_by_direction_mₑ": {"along a": 0.34, "along b": 0.58, "along c": 0.79}, "electron_density_of_states_mass_mₑ": 0.53, "effective_density_of_conduction_states_at_300_K_per_cm3": 9.6e+18, "conduction_bottom_at": "zone-boundary point k = (0, 1, 0)", "distance_to_the_next_conduction_band_eV": 0.38, "hole_mass_mₑ": 1.0, "hole_masses_by_direction_mₑ": {"along b": 0.77, "along a": 1.1, "along c": 1.2}, "hole_density_of_states_mass_mₑ": 1.6, "effective_density_of_valence_states_at_300_K_per_cm3": 5.2e+19, "valence_top_at": "Γ", "distance_to_the_next_valence_band_eV": 0.0}, "ground_state": {"method": "r²SCAN+rVV10", "program": "dft", "energy_above_hull_meV_per_atom": 0, "magnetic_order": "none"}, "notes_on_the_results": {"notes": ["Two bands meet at the valence top, to within 5 meV."]}, "run_times": {"this_property": ["r²SCAN+rVV10 single point with band energies, 6 runs (12 atoms, 24 k-points): from 22 s (bands at 247 k-points) to 42 s (bands at 320 k-points) on 16 vCPUs, summing to 3.1 min.", "BoltzTraP2, band interpolation and Boltzmann transport (12 atoms, 7 bands, 613 irreducible k-points): 12 s on 4 vCPUs (AMD EPYC).", "Together these used 50 vCPU-minutes."]}}